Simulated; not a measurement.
{"formula": "Zr6Pd5Zn", "space_group": "P-1", "property": "Bader charges", "method": {"name": "r²SCAN, with Bader's analysis of the density", "program": "our DFT code", "known_error": "In our tests on over 100 crystals, our DFT code's and VASP's mean charges of an element differed by 0.01 e in the median, and by about 0.3 e at most, in perchlorates, where our DFT code's match a calculation with all the electrons."}, "notes": ["Sites are numbered by element in the order of the structure's list, and are given only where an element's atoms differ by 0.05 e or more.", "A Bader charge is not an oxidation state: in a salt it's usually smaller, and in an alloy it also counts how the atoms share the space.", "Our own script averages the atoms' charges, and gives any maximum of the density on a bond between two like atoms of a non-metal or metalloid to those atoms.", "Electrons between the atoms, as in an electride, count as an atom's unless the density has a maximum there.", "The remaining notes are on the crystal's structure and ground state.", "r²SCAN can give a metal moments that are too large, or that the real one lacks, and can choose the wrong order."], "values": {"mean_charges_e": {"Zr": 1.41, "Pd": -1.53, "Zn": -0.82}, "charges_of_unlike_sites_e": {"Zr1": 1.22, "Zr2": 1.55, "Zr3": 1.46}, "mean_basin_volumes_Å3": {"Zr": 15.3, "Pd": 22.7, "Zn": 19.0}}, "structure": {"cell": {"a": 4.813, "b": 6.898, "c": 7.886, "alpha": 115.45, "beta": 106.39, "gamma": 90.71}, "sites": [["Zr", "2i", 0.1919, 0.4352, 0.3588], ["Zr", "2i", 0.2065, 0.923, 0.3255], ["Zr", "2i", 0.4899, 0.7309, 0.9577], ["Pd", "1a", 0, 0, 0], ["Pd", "2i", 0.2715, 0.871, 0.6713], ["Pd", "2i", 0.2778, 0.3034, 0.6889], ["Zn", "1c", 0, 0.5, 0]], "relaxed_in": "r²SCAN", "starting_structure": "a calculated one from the Alexandria database"}, "ground_state": {"method": "r²SCAN", "program": "our DFT code", "energy_above_hull_meV_per_atom": 61, "magnetic_order": "antiferromagnetic"}, "run_times": {"this_property": ["Our DFT code, r²SCAN single point with Bader charges (24 atoms, 245 k-points, spin-polarised): 7.0 min on 16 vCPUs (Intel Xeon)."]}}